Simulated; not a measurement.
{"molecule": "PtI2", "what": "The cross section and rate for the ionisation of platinum diiodide by electrons, with its polarisability, in the gas", "formula": "I2Pt", "about": "Each species is calculated as one molecule in vacuum, in its lowest form found. Molecules are chosen to fill series, and some have never been made.", "series": ["The ions of MI2, in the gas", "The ions of PtX2, in the gas", "The ions of PtIₙ, in the gas"], "method": {"structure": "The lowest form found of the neutral, a triplet, from starts that the learned potential OrbMol-v2 proposed. It was relaxed in ωB97X-D3(BJ), in PySCF.", "cross_section": "The binary-encounter-Bethe (BEB) model of Kim and Rudd (Phys. Rev. A 50, 3954), a formula with no fitted constant, on the binding and kinetic energies of Hartree–Fock orbitals from PySCF 2.15.1. Those are in def2-TZVP. The level with the largest share (80%) of the orbital that ωB97X-D3(BJ)'s ion lacks is moved to ωB97M-V's vertical ionisation energy, as is any that lies above that, and the others keep Hartree–Fock's energies, which are often too deep. The rates depend strongly on those levels, so they're rougher than the peak. It's the total over all the ions that a collision gives, but leaves out excitation followed by autoionisation. Orbitals of like energies are listed together. Atoms beyond Ne have that basis uncontracted, and SBKJC core potentials, after Huo and Kim (Chem. Phys. Lett. 319, 576). Ionisation from those cores is left out.", "on_G₀W₀'s_levels": "The same sum, on ωB97X-D3(BJ)'s orbitals in that basis, with their binding energies from PySCF's G₀W₀ (density-fitted, by analytic continuation), and with no level moved. Each estimates a band of the photoelectron spectrum, without spin–orbit coupling, though beyond about 20 eV a real band often breaks up into satellites. Levels that DFT puts deeper than 40 eV only keep DFT's energies, and are marked so. A level's make-up is Löwdin's, in the free atoms' orbitals. Each spin has levels of its own, which only roughly stand for the ion's multiplets.", "dipole_and_polarisability": "ωB97M-V without its VV10 term, in PySCF, with all electrons in x2c-TZVPPall and diffuse functions. The polarisability is the electronic part alone, from the dipole in small static fields."}, "checks_against_measurements": ["On 1 measured peak cross section of a transition metal's compound, BEB on Hartree–Fock's levels is off by 0.30 Å² (2.0%), but that is too few to judge. BEB on G₀W₀'s levels is off by 9.7%.", "The rates, and the cross sections away from the peak, aren't checked.", "On 23 measured first photoelectron bands of transition metals' compounds (mostly closed shells), G₀W₀ is off by a mean of 0.25 eV (2.6%) and at most 0.7 eV, which passes the limit of 5% that was set beforehand. Their deeper levels aren't checked.", "On 16 measured polarisabilities (of hydrides, halides, three metallocenes and OsO4), ωB97M-V is off by a mean of 0.31 Å³ (3.6%), which passes the limit of 6% that was set beforehand, as do its trends. It had no case like this one, so this counts as unchecked."], "vertical_ionisation_energy_eV": {"ωB97M-V": 9.11, "PBE0-D3(BJ)": 9.05, "r²SCAN-D4": 9.12, "B2GP-PLYP-D3(BJ)": 9.28, "CCSD(T)": 9.29}, "Hartree–Fock_orbitals_[binding_eV,kinetic_eV,electrons]": [[10.3, 12.6, 2], [10.3, 19.7, 2], [11.2, 13.0, 2], [11.3, 18.0, 3], [11.4, 16.6, 1], [11.5, 28.9, 1, "moved to the ionisation energy"], [11.8, 28.6, 1], [13.5, 64.4, 2], [14.8, 66.3, 2], [15.9, 42.4, 1], [16.9, 45.3, 1], [17.1, 60.9, 2], [24.2, 11.4, 1], [24.7, 11.2, 1], [25.0, 12.9, 1], [25.6, 13.2, 1], [71.7, 64.4, 3], [74.9, 64.0, 2], [76.6, 64.0, 1], [122.4, 49.3, 1], [125.1, 48.8, 1]], "BEB_cross_section_Å²": {"10 eV": 0.0785, "12 eV": 1.16, "15 eV": 3.83, "20 eV": 7.59, "30 eV": 12.0, "50 eV": 14.7, "70 eV": 14.8, "100 eV": 13.9, "200 eV": 10.5, "500 eV": 6.0, "1000 eV": 3.6}, "its_peak": {"eV": 60, "Å²": 14.9}, "BEB_rate_coefficient_for_Maxwellian_electrons_m³_per_s": {"kT = 2 eV": {"value": 6.1e-16, "with_the_methods'_highest_and_lowest_ionisation_energies": [5.9e-16, 6.1e-16]}, "kT = 3 eV": {"value": 4.7e-15, "with_the_methods'_highest_and_lowest_ionisation_energies": [4.6e-15, 4.7e-15]}, "kT = 5 eV": {"value": 2.8e-14, "with_the_methods'_highest_and_lowest_ionisation_energies": [2.7e-14, 2.8e-14]}, "kT = 10 eV": {"value": 1.3e-13, "with_the_methods'_highest_and_lowest_ionisation_energies": [1.2e-13, 1.3e-13]}}, "on_G₀W₀'s_levels": {"G₀W₀_levels_[binding_eV,kinetic_eV,electrons,make-up]": [[9.5, 28.5, 2, "80% I 5p, 20% Pt 5d"], [9.8, 12.9, 2, "98% I 5p"], [9.8, 37.0, 1, "43% Pt 5d, 33% Pt 6s"], [9.9, 62.6, 2, "100% Pt 5d"], [10.1, 36.8, 1, "41% Pt 5d, 33% Pt 6s"], [10.7, 13.3, 2, "99% I 5p"], [10.7, 63.6, 2, "100% Pt 5d"], [10.9, 16.8, 2, "98% I 5p"], [11.1, 27.5, 2, "58% I 5p, 42% Pt 5d"], [12.8, 49.4, 2, "80% Pt 5d, 20% I 5p"], [13.5, 32.5, 1, "47% I 5p, 40% Pt 5d"], [14.0, 34.5, 1, "44% I 5p, 44% Pt 5d"], [21.0, 11.5, 1, "99% I 5s"], [21.5, 11.9, 2, "90% I 5s"], [22.0, 12.2, 1, "82% I 5s"], [64.2, 64.6, 5, "100% Pt 5p", "DFT's"], [66.1, 64.3, 1, "99% Pt 5p", "DFT's"], [110.4, 50.2, 2, "99% Pt 5s", "DFT's"]], "BEB_cross_section_Å²": {"10 eV": 0.14, "12 eV": 1.91, "15 eV": 5.22, "20 eV": 9.55, "30 eV": 14.5, "50 eV": 17.5, "70 eV": 17.5, "100 eV": 16.3, "200 eV": 12.3, "500 eV": 6.99, "1000 eV": 4.18}, "its_peak": {"eV": 58, "Å²": 17.6}, "BEB_rate_coefficient_for_Maxwellian_electrons_m³_per_s": {"kT = 2 eV": 8.8e-16, "kT = 3 eV": 6.4e-15, "kT = 5 eV": 3.6e-14, "kT = 10 eV": 1.6e-13}, "agreement": "Its first level, at 9.45 eV, is within 1% of ωB97M-V's vertical ionisation energy without its spin–orbit shift. Its peak is 18% above that on Hartree–Fock's levels, and its rate at kT = 3 eV is 37% above theirs."}, "in_ωB97M-V": {"dipole_moment_D": 0.0, "mean_polarisability_Å³": 19.6}, "atoms_in_ωB97X-D3(BJ)_Å": "Pt 0.000 0.000 0.000; I 2.282 -0.206 0.838; I -2.282 0.206 -0.838", "notes_on_the_results": {"doubts": ["The spin–orbit shift, which is only rough for a transition metal's ions, is 0.32 eV for the vertical ionisation energy."]}, "run_times": ["ωB97X-D3(BJ) relaxations of a neutral species, with its vibrations, and its single points in four functionals and with spin–orbit coupling, and its ions at that structure, its Hartree–Fock orbitals and its dipole in small fields, in PySCF (3 atoms): 869 s on 8 vCPUs (AMD EPYC).", "ωB97X-D3(BJ) single points of a neutral and its cation, with the neutral's Hartree–Fock orbitals and G0W0 levels, in PySCF (3 atoms): 92 s on 4 vCPUs (AMD EPYC)."]}